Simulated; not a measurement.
{"formula": "Ba2ZrO3", "space_group": "Immm", "property": "electric field gradients and quadrupole couplings", "method": {"name": "r²SCAN", "program": "dft", "known_error": "In our tests on 74 crystals, 83 quadrupole couplings of various elements lay typically 10% from the measured ones, and within 25% four times in five, though small ones can be far off."}, "notes": ["The gradients are for atoms at rest. Vzz is the tensor's principal value of largest size. A coupling is the size of eQVzz/h, for the isotope's tabulated quadrupole moment Q (Stone, IAEA, INDC(NDS)-0833, 2021). A site's number counts its element's sites in the structure's order."], "caution": "Some of these results are doubtful; see the notes after them.", "values": {"sites": {"Ba": {"Vzz_1e21_V_per_m2": 2.49, "asymmetry": 0.91, "isotope": "137Ba", "quadrupole_coupling_size_MHz": 14.2, "highest_NQR_line_MHz": 8.03}, "Zr": {"Vzz_1e21_V_per_m2": 20.4, "asymmetry": 0.32, "isotope": "91Zr", "quadrupole_coupling_size_MHz": 86.7, "highest_NQR_line_MHz": 25.5}, "O1": {"Vzz_1e21_V_per_m2": 3.24, "asymmetry": 0.24, "Vzz_axis": "along a", "isotope": "17O", "quadrupole_coupling_size_MHz": 2.0, "highest_NQR_line_MHz": 0.594}, "O2": {"Vzz_1e21_V_per_m2": -2.76, "asymmetry": 0.87, "Vzz_axis": "along c (towards a neighbouring Zr)", "isotope": "17O", "quadrupole_coupling_size_MHz": 1.71, "highest_NQR_line_MHz": 0.462}}}, "structure": {"cell": {"a": 3.949, "b": 4.24, "c": 13.744}, "sites": [["Ba", "4i", 0, 0, 0.3508], ["Zr", "2a", 0, 0, 0], ["O", "2d", 0.5, 0, 0.5], ["O", "4i", 0, 0, 0.1518]], "relaxed_in": "r²SCAN", "starting_structure": "a calculated one from the Alexandria database"}, "ground_state": {"method": "r²SCAN", "program": "dft", "energy_above_hull_meV_per_atom": 121, "magnetic_order": "none"}, "notes_on_the_results": {"notes": ["By Löwdin's projections, O1's p orbital along the axis of Vzz holds 1.62 electrons, and the two across it 1.67 each on average; O2's p orbital along the axis of Vzz holds 1.68 electrons, and the two across it 1.65 each on average. These counts move charge from anions to cations, so they compare only between sites with like neighbours, and to about 0.03 electron. In our tests an imbalance of under 0.2 electron followed the gradient poorly.", "At Ba and Zr, a coarser mesh of k-points may change the gradient by up to a quarter, or by 0.04 × 10²¹ V/m² where it is small.", "Where the asymmetry is near 1, Vzz's sign and axis say little.", "The remaining notes are on the crystal's structure and ground state.", "The ground state's bands, in r²SCAN, touch or overlap only slightly, and that functional can close a real gap."]}, "run_times": {"this_property": ["r²SCAN single point with electric field gradients, 2 runs (6 atoms): 10 s (1,728 k-points) and 14 s (3,456 k-points) on 16 vCPUs (AMD EPYC).", "r²SCAN single point (6 atoms, 800 k-points): 15 s on 4 vCPUs (AMD EPYC).", "Together these used 7.4 vCPU-minutes."]}}